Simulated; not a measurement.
{"formula": "ZnPdTeO6", "space_group": "P-31c", "property": "Seebeck coefficient against doping and temperature", "of": {"carriers": "electrons"}, "method": {"name": "Boltzmann equation at a constant relaxation time, on r²SCAN's bands with spin–orbit coupling", "program": "The DFT code and BoltzTraP2 26.3.1", "known_error": "In our only tests with gaps over 1 eV in r²SCAN, on three oxides and TiCoSb, whose gaps reach 2.2 eV, it fell short of all 14 measured coefficients, typically by a third. Our checks add no k-points between the lines that a note describes, so a value can occasionally be off by several times what they show, above all where many bands cross near an edge, as in a supercell."}, "notes": ["Each mass is that of one parabolic band with as many electrons and the same conductivity or Seebeck coefficient.", "The values without an axis are for grains of all orientations side by side.", "While one sign of carrier conducts, the coefficient depends on how the relaxation time changes with energy, and not on its length. The second set of values has scattering in proportion to the density of states, which in doped crystals missed measurements by more, nearly always falling short, and sometimes had the wrong sign.", "Doping only moves the Fermi level in the static crystal's bands, which is crude at 10²¹ per cm³. Phonon drag and polarons are left out, and whether the crystal can be so doped or so heated isn't calculated.", "The remaining notes are on the crystal's structure and ground state.", "The gap of an oxide of Zn, Cd, In or tetravalent Sn in r²SCAN is often half the real one."], "caution": "Some of these results are doubtful; see the notes after them.", "values": {"net_doping_per_cm3": [1e+18, 1e+19, 1e+20, 1e+21], "seebeck_coefficient_microvolt_per_K": {"300 K": [-681, -483, -288, -113], "600 K": [-764, -566, -368, -177], "900 K": [-808, -609, -411, -216]}, "seebeck_coefficient_with_scattering_by_density_of_states_microvolt_per_K": {"300 K": [-623, -425, -231, -57], "600 K": [-708, -510, -312, -123], "900 K": [-760, -561, -363, -170]}, "seebeck_coefficient_by_axis_microvolt_per_K": {"a": {"300 K": [-681, -483, -288, -112], "600 K": [-764, -566, -368, -177], "900 K": [-807, -609, -411, -215]}, "c": {"300 K": [-680, -482, -287, -116], "600 K": [-766, -568, -370, -180], "900 K": [-809, -611, -413, -218]}}, "conductivity_over_relaxation_time_1e18_per_ohm_m_s": {"300 K": [0.021, 0.21, 2.0, 17], "600 K": [0.014, 0.14, 1.4, 12], "900 K": [0.01, 0.1, 1.0, 9.4]}, "conductivity_over_relaxation_time_by_axis_1e18_per_ohm_m_s": {"a": {"300 K": [0.024, 0.24, 2.4, 21], "600 K": [0.017, 0.17, 1.7, 15], "900 K": [0.012, 0.12, 1.2, 11]}, "c": {"300 K": [0.013, 0.13, 1.3, 11], "600 K": [0.0092, 0.091, 0.9, 8.0], "900 K": [0.0067, 0.067, 0.66, 6.1]}}, "undoped_seebeck_coefficient_microvolt_per_K": {"900 K": -264}, "undoped_seebeck_coefficient_with_scattering_by_density_of_states_microvolt_per_K": {"900 K": -545}, "undoped_seebeck_coefficient_by_axis_microvolt_per_K": {"a": {"900 K": -500}, "c": {"900 K": 231}}, "undoped_conductivity_over_relaxation_time_1e18_per_ohm_m_s": {"900 K": 0.00019}, "undoped_conductivity_over_relaxation_time_by_axis_1e18_per_ohm_m_s": {"a": {"900 K": 0.0002}, "c": {"900 K": 0.00019}}, "undoped_carriers_of_each_sign_per_cm3": {"900 K": 1.2e+16}, "fermi_level_above_the_conduction_band_bottom_eV": {"300 K": [-0.14, -0.08, -0.02, 0.07], "600 K": [-0.35, -0.23, -0.11, 0.02], "900 K": [-0.58, -0.4, -0.22, -0.03]}, "conductivity_mass_in_electron_masses": {"300 K": [1.4, 1.4, 1.4, 1.6], "600 K": [2.0, 2.0, 2.0, 2.3], "900 K": [2.7, 2.7, 2.7, 3.0]}, "seebeck_mass_in_electron_masses": {"300 K": [4.3, 4.3, 4.3, 4.2], "600 K": [4.1, 4.1, 4.1, 3.9], "900 K": [3.8, 3.8, 3.8, 3.7]}, "highest_power_factor_over_relaxation_time_1e10_W_per_m_K2_s": {"300 K": 24, "600 K": 39, "900 K": 44}, "doping_at_that_power_factor_per_cm3": {"300 K": 5e+20, "600 K": 1e+21, "900 K": 1e+21}, "seebeck_coefficient_at_that_power_factor_microvolt_per_K": {"300 K": -158, "600 K": -180, "900 K": -216}, "gap_of_these_bands_eV": 1.91}, "structure": {"cell": {"a": 5.09, "c": 8.953}, "sites": [["Zn", "2b", 0, 0, 0], ["Pd", "2c", "1/3", "2/3", 0.25], ["Te", "2d", "2/3", "1/3", 0.25], ["O", "12i", 0.0083, 0.3547, 0.6316]], "relaxed_in": "r²SCAN", "starting_structure": "a calculated one from the Alexandria database"}, "ground_state": {"method": "r²SCAN", "program": "dft", "energy_above_hull_meV_per_atom": 0, "magnetic_order": "none"}, "notes_on_the_results": {"notes": ["The bands have a gap of 1.91 eV, against a gap of 1.90 eV without spin–orbit coupling.", "Within 0.3 eV of their bottom, the conduction bands have minima at a point near k = (0.21, 0.2, 0.46) (6 valleys) and at a point near k = (0.19, 0.19, 0.1) (6 valleys, 0.22 eV higher). Here k is in the reciprocal axes of the conventional cell. Valleys with a barrier of under 15 meV between them count as one. Where two bands cross, the interpolation can make the crossing look like a valley.", "The sums count the calculated bands' states within 1.2 eV of the band edges, with BoltzTraP2's limit on the Fermi function's argument (fd._FD_XMAX) set to 60. For the second set, our script finds the mean squared velocity at each energy in bins of 0.005 meV, on up to eight randomly shifted k-meshes.", "BoltzTraP2 interpolated the bands from 335 k-points that symmetry leaves distinct, and misses further points near the edges by about 2 meV. The crystal's lattice planes lie up to 9.0 Å apart, so each k-point near a band edge was put on a line of 20 across the zone, at right angles to those planes. As a check, the sums were repeated with lines of half as many, and with a Fourier series that is smoother from one line to the next, each time with other random shifts. That changes the given tables of Seebeck coefficients and conductivities by 3% or less, with a coefficient's size taken as at least 86 μV/K and at most 500.", "The undoped values hang on the gap, and the coefficient above all on the assumption that electrons and holes have the same relaxation time. At 900 K they hold only for a perfect crystal, since a real one's defects can outnumber so few carriers. At 300 and 600 K so few carriers cross the gap that they aren't given.", "The highest power factor is sought among the dopings of 10¹⁷ to 10²¹ per cm³ that give the coefficient the carriers' own sign, and leave the Fermi level within 0.5 eV of the gap. At 900 K it is still rising at one of those limits."]}, "run_times": {"this_property": ["r²SCAN+SOC single point with band energies, 2 runs (18 atoms, 48 k-points): 12 s (bands at 40 k-points) and 25 s (bands at 89 k-points) on 16 vCPUs (AMD EPYC).", "r²SCAN+SOC single point with band energies, 2 runs (18 atoms, 48 k-points, bands at 122 k-points): 69 s to 2.4 min each on 16 vCPUs (Intel Xeon).", "BoltzTraP2, band interpolation and Boltzmann transport, 3 runs (18 atoms, 14 bands): from 23 s (170 irreducible k-points) to 32 s (335 irreducible k-points) on 4 vCPUs (AMD EPYC), summing to 85 s.", "BoltzTraP2, band interpolation and search for valleys (18 atoms, 14 bands, 97 irreducible k-points): 2 s on 4 vCPUs (Intel Xeon).", "Together these used 72 vCPU-minutes."]}}